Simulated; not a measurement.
{"formula": "Yb2Ru3Ga10", "space_group": "P4/mbm", "property": "relaxed structure and formation energy", "method": {"name": "r²SCAN", "program": "our DFT code", "known_error": "On alloys and other crystals with few anions or none in our tests, it missed measured formation enthalpies by 0.05 eV per atom and volumes by 1.5% on average. Its competing phases and elements may have used any of our builds. Put on one zero, their energies agreed within 0.13 meV per atom in nine of ten, but about one magnetic run in fifty ended in another state."}, "notes": ["A learned potential took the relaxation's first steps, and DFT finished it. No distortion of lower symmetry was looked for, except any that an order of spins or orbitals brings, so the crystal may be unstable against one.", "The values with spin–orbit coupling rest on a further run, with no atom moved and the spins started along c. All the others leave it out. In our tests on six compounds, our DFT code and VASP differed by 0.01 eV per atom on average in the coupling's effect on the formation energy.", "The hull is built from a list of measured and predicted phases of these elements, in the same method. Most of those were relaxed by a learned potential and then loosely by DFT, which in a few left the potential's cell as it was.", "In our tests the cohesive energies of 22 transition metals missed by 0.4 eV per atom on average, and a compound carries its elements' errors in proportion.", "The states at the Fermi level are averaged over about 0.1 eV.", "A label such as Ru1 counts that element's sites, in the structure's order.", "The formation energy is relative to fcc Yb, hcp Ru and α-Ga.", "Our list of phases has no other structure of this formula, so none was compared.", "r²SCAN binds trivalent Yb too weakly, by about 0.6 eV for each Yb atom beyond its usual error, and divalent YbCl₂ by 0.4, in our tests against measurement. It also puts Yb's filled 4f levels too high, which narrows the gap of a compound of divalent Yb or closes it."], "caution": "Some of these results are doubtful; see the notes after them.", "values": {"formation_energy_eV_per_atom": -0.516, "energy_above_hull_meV_per_atom": 14, "cohesive_energy_eV_per_atom": 3.94, "band_gap_eV": 0.0, "states_at_fermi_level_per_eV_per_atom": 0.71, "unenhanced_sommerfeld_coefficient_mJ_per_K2_per_mol_of_atoms": 1.68, "density_g_per_cm3": 9.05, "volume_Å3_per_atom": 16.47, "magnetic_order": "antiferromagnetic", "kind_of_order_is_decided_in_this_method": false, "net_moment_μB_per_formula_unit": 0.0, "formation_energy_with_spin_orbit_eV_per_atom": -0.527, "band_gap_with_spin_orbit_eV": 0.0, "states_at_fermi_level_with_spin_orbit_per_eV_per_atom": 1.0, "dimensions_of_bonding": 3, "is_polar": false, "nearest_neighbours_Å": {"Ru–Ga": 2.61, "Ga–Ga": 2.64, "Yb–Ga": 2.93}, "neighbours": {"Yb": "10 Ga (2 at 2.93, 4 at 2.94 and 4 at 3.00 Å) and 4 Ru (2 at 3.19 and 2 at 3.22 Å)", "Ru1": "8 Ga at 2.66 Å and 4 Yb at 3.22 Å [cuboctahedron]", "Ru2": "10 Ga (2 at 2.61, 4 at 2.65 and 4 at 2.68 Å) and 2 Yb at 3.19 Å", "Ga1": "2 Ru at 2.61 Å, 5 Ga (4 at 2.64 and 1 at 2.70 Å) and 2 Yb at 2.93 Å", "Ga2": "5 Ga (2 at 2.64, 2 at 2.68 and 1 at 2.91 Å), 3 Ru (1 at 2.65, 1 at 2.66 and 1 at 2.68 Å) and 2 Yb at 2.94 and 3.00 Å"}, "lowest_mixture_of_other_formulas": [{"formula": "RuGa2", "space_group": "Fddd", "share_of_atoms": 0.6, "formation_energy_eV_per_atom": -0.439, "structure_is_from": "the Materials Project"}, {"formula": "YbGa2", "space_group": "P6_3/mmc", "share_of_atoms": 0.4, "formation_energy_eV_per_atom": -0.668, "structure_is_from": "the Materials Project"}], "energy_above_that_mixture_meV_per_atom": 14}, "measured": ["Measured at an unlisted temperature: a = 8.819 Å and c = 6.325 Å (Schlüter and Jeitschko, Inorganic Chemistry, 2001; COD 4320663). The relaxed volume is 0.4% larger. In the measured cell, the relaxed fractional coordinates put every atom within 0.03 Å of its measured place.", "Measured: volume 16.40 Å³/atom (293 K, diffraction)."], "structure": {"cell": {"a": 8.807, "c": 6.37}, "sites": [["Yb", "4g", 0.1834, 0.6834, 0], ["Ru", "2a", 0, 0, 0], ["Ru", "4h", 0.1799, 0.6799, 0.5], ["Ga", "4f", 0, 0.5, 0.2883], ["Ga", "16l", 0.0599, 0.2063, 0.2927]], "relaxed_in": "r²SCAN", "before_relaxation": {"source": "a measured one from the Crystallography Open Database", "space_group": "P4/mbm", "cell": {"a": 8.819, "c": 6.325}, "sites": [["Yb", "4g", 0.1834, 0.6834, 0], ["Ru", "2a", 0, 0, 0], ["Ru", "4h", 0.1784, 0.6784, 0.5], ["Ga", "4f", 0, 0.5, 0.2843], ["Ga", "16l", 0.0609, 0.2068, 0.2925]]}}, "notes_on_the_results": {"notes": ["The relaxed crystal is itself among the listed phases, one from the Materials Project, and the Materials Project or the COD lists a sample in its space group.", "The magnetic order is undecided, since the lowest states are too close to rank with confidence. DFT often gives a metal weak moments that the real one lacks, so this one's may not be real.", "Spin–orbit coupling's change in the states at the Fermi level is so large that it may come from a sharp peak in the density of states, and is then unreliable."]}, "run_times": {"relaxation_and_ground_state": ["Our DFT code, r²SCAN single point (30 atoms, 24 k-points, spin-polarised): 4.4 min on 4 vCPUs (AMD EPYC).", "Our DFT code, r²SCAN single point, 13 runs (spin-polarised): from 92 s to 16 min (both of those: 30 atoms, 72 k-points, light settings) on 16 vCPUs, summing to 86 min.", "Our DFT code, r²SCAN single point, 2 runs (60 atoms, 32 k-points, spin-polarised, light settings): 14 to 23 min each on 32 vCPUs (Intel Xeon).", "Our DFT code, r²SCAN relaxation (30 atoms, 72 k-points, spin-polarised, 6 steps): 8.7 min on 16 vCPUs (Intel Xeon).", "Our DFT code, r²SCAN single point (30 atoms, 72 k-points, light settings): 28 s on 4 vCPUs (Intel Xeon).", "Our DFT code, r²SCAN single point, with its SCF unconverged (60 atoms, 32 k-points, spin-polarised, light settings): 31 min on 16 vCPUs (Intel Xeon).", "Our DFT code, r²SCAN single point with band energies (60 atoms, 100 k-points, bands at 45 k-points, spin-polarised): 13 min on 16 vCPUs (Intel Xeon).", "Our DFT code, r²SCAN single point with density of states (60 atoms, 32 k-points, 256-point k-mesh for the density of states, spin-polarised): 6.7 min on 16 vCPUs (Intel Xeon).", "Our DFT code, r²SCAN+SOC single point with density of states (60 atoms, 32 k-points, 256-point k-mesh for the density of states): 16 min on 16 vCPUs (Intel Xeon).", "Together these used 63 vCPU-hours."]}}